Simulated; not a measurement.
{"formula": "La2NiGe3", "space_group": "Pmm2", "property": "optical response and colour of a metal", "method": {"name": "r²SCAN", "program": "dft", "known_error": "In our tests on 21 metals, its reflectance near 633 nm missed the measured one by 4 percentage points in the median, but by 19 to 28 in copper, TiN and AuAl₂, and in an earlier test by 38 in VN."}, "notes": ["The spectrum is that of independent particles, without local fields or spin–orbit coupling. The free electrons' damping isn't calculated, but taken as 0.1 eV. The transitions between bands are smeared by 0.1 eV, and their lifetimes, which would smooth peaks and dips, are left out.", "A reflectance is a flat surface's at normal incidence, and the colour is that of its mirror reflection in daylight. They and ε are means over polarisations. The film is free-standing and has that mean ε, and the sunlight is AM1.5G. The sphere is far smaller than the wavelength, and a value for a range is a mean over photon energy.", "r²SCAN misplaces the f levels of La, so the transitions from or to them are unreliable.", "The lowest plasmon is taken as the first energy at which ε₁ rises through zero with an ε₂ under 2, or under 5 if that zero is sharp. The strongest peak of energy loss can lie far higher. Over 8 eV ε₁ often grazes zero, so the plasmon can be many eV wide, and another zero could have counted. Its energy hasn't been tested against measurement."], "structure": {"cell": {"a": 4.244, "b": 4.365, "c": 7.222}, "sites": [["La", "1a", 0, 0, 0], ["La", "1c", 0.5, 0, 0.4976], ["Ni", "1b", 0, 0.5, 0.3171], ["Ge", "1b", 0, 0.5, 0.6388], ["Ge", "1d", 0.5, 0.5, 0.1842], ["Ge", "1d", 0.5, 0.5, 0.8339]], "relaxed_in": "r²SCAN", "starting_structure": "a calculated one from the Alexandria database"}, "values": {"unscreened_plasma_energy_of_free_electrons_eV": 2.3, "least_unscreened_plasma_energy_over_polarisations_eV": 2.22, "polarisation_of_plasmon_and_onset": "none, as they are those of the mean ε", "lowest_plasmon_eV": 13.71, "interband_onset_eV": null, "reflectance_percent": {"450 nm": 46, "550 nm": 47, "633 nm": 50, "650 nm": 51}, "permittivity_at_633_nm": {"ε1": 1.4, "ε2": 18}, "interband_ε2": {"0.5 eV": 33, "0.75 eV": 37, "1 eV": 29, "1.25 eV": 31, "1.5 eV": 24, "2 eV": 17, "3 eV": 13, "5 eV": 8.9}, "colour_CIELAB": {"L*": 74, "a*": 3, "b*": 2, "C*": 4}, "sunlight_absorbed_by_an_opaque_piece_percent": 48, "daylight_through_a_10_nm_film_percent": 28, "width_of_hyperbolic_range_eV": 0.0, "absorption_of_a_small_sphere_in_water_um2_per_um3": {"400 to 700 nm": 15, "700 to 1350 nm": 5.0}, "mean_interband_ε2_from_800_to_2500_nm": 31}, "ground_state": {"method": "r²SCAN", "program": "dft", "energy_above_hull_meV_per_atom": 37, "magnetic_order": "none"}, "notes_on_the_results": {"notes": ["The free electrons' plasma energy is 2.30 eV (2.4 along a, 2.2 along b and 2.2 along c). The mean ε₁ first rises through zero at 0.42 eV, but with an ε₂ of 43 that is too damped to count as a plasmon. The lowest zero that is sharp, or has little loss, is the plasmon at 13.71 eV.", "Up to 8 eV, the mean ε₂ of the transitions between bands has a local peak of 12 at 4.1 eV. It is already over 1 at 0.3 eV, the lowest energy that is looked at, so no onset is given. A clear window, in which it stays under 1 just above the plasmon, is looked for only where the plasmon lies under 5 eV.", "At 633 nm, depending on the polarisation, it reflects 52% along a, 48% along b and 52% along c, a contrast of 3 points by the unrounded values.", "The absorption of a small sphere of it in water has no strong, clear peak between 0.5 and 5 eV, but rises to 57 μm² per μm³ by 5 eV. The sphere's plasmon needs ε₁ near −3.5 and a small ε₂.", "From 5.07 eV to 5.79 eV, ε₁ is negative for one polarisation and positive for another, and that is the widest of several such stretches. But to count as hyperbolic it has to be larger in size than ε₂ in both, and no such range is 0.05 eV wide. Within that stretch it comes nearest at 5.20 eV, where ε is −3.0 + 8.8i along a, 0.85 + 8.3i along b and −4.0 + 8.0i along c.", "The remaining notes are on the crystal's structure and ground state.", "The crystal lies 37 meV per atom above another structure of this formula, one built by analogy with a form of Ce₂NiGe₃, in space group P6/mmm."]}, "run_times": {"this_property": ["r²SCAN single point with independent-particle optics (6 atoms, 450 k-points, 225-point k-mesh for the optics, 110 bands, k·p interpolation between the k-points): 2.4 min on 4 vCPUs (Intel Xeon)."]}}